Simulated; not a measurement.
{"film": "Cu", "face": "Cu(111)", "precursor": "Cu(hfac)(vtms)", "co_reactants": ["O2", "H2"], "abbreviations": {"vtms": "vinyltrimethylsilane, SiC5H12", "Hhfac": "hexafluoroacetylacetone (enol), C5H2O2F6", "hfac": "hexafluoroacetylacetonate, C5HO2F6"}, "about": "A calculated cycle of thermal atomic layer deposition (ALD), in growth on one face of the film itself, so it says nothing of nucleation on another material. Its values are calculated, and use a measurement only where they say so. The precursor and the process may never have been tried, and volatility wasn't calculated. * marks an adsorbed species, (g) a gas and (s) a solid. Formulas show which atoms are joined, and no multiple bonds.", "caveat": "In rev-vdW-DF2's tests of this slab with Cl, CO and an adatom, a finer k-mesh than the energies' moved an energy of adsorption by up to 0.02 eV (1.4%), a wider cell (where the site was the same) by 0.03 eV (2.2%), and more held layers by 0.04 eV (3.0%), where the percentages are of those energies' mean size.", "series": ["Thermal ALD on Cu(111) with O2 and then H2, in which the metal's precursor changes", "Thermal ALD on Cu(111) from Cu(hfac)(vtms), in which the co-reactant changes", "Thermal ALD from Cu(hfac)(vtms) and O2 and then H2, in which the film or its face changes"], "method": {"slab": "The slab was cut from the crystal at rev-vdW-DF2's lattice (a = 3.608 Å), and is 6.2 Å thick, with its lowest 50% of atoms held.", "dft": "Plane-wave PAW DFT in our DFT code. Each adsorbed fragment and each step was calculated alone on a slab about 11 to 14 Å wide. Learned potentials proposed poses and paths, and rev-vdW-DF2 gave the structures and the adsorbates' harmonic vibrations. r²SCAN+rVV10, optB88-vdW and RPBE are single points on those. optB88-vdW is close kin to rev-vdW-DF2, so their agreement shows little. RPBE has no dispersion, and can leave a molecule unbound on those structures, which acts as a false barrier to its landing, so its kinetics means little for bulky precursors.", "network": "The steps were listed by rule: the loss of each ligand, the scissions of small fragments, chosen transfers of H and of ligands, and the ways to volatile products. A step outside that list may be faster. A metal complex or silane that any of our cycles doses is taken only in the pose in which it lands, even where a step makes it on the face. Some have a form that is lower by 0.2 to about 2 eV, so such a step can be far too slow. A larger ligand breaks down only by the one or two routes that a rough search with the learned potential PET-MAD found easiest, and takes H in one order. That choice matters: for one Ru precursor, adding other cycles' carbon fragments cut the growth 7 to 600 times, and the precursor's own deposition thousands of times.", "rates": "Harmonic transition-state theory, on the adsorbates' own modes less a saddle's lowest, with those under 50 cm⁻¹ raised to that, and ideal gases with their full entropy. There's no tunnelling, and equivalent paths count once. Diffusion and a molecule's landing in its adsorbed state are assumed to have no barrier. An atom joins or leaves a solid, with no barrier, as a bare adatom. On a flat face a lone one usually lies well above the solid, so the last ligand may leave more easily at a real step or island. A metal atom can also do so with one of the face's O, as at a kink, and in a further run with one halogen. Either can give etching, which may or may not be real. Where DFT's layers of a compound film's own elements, or of Al or Zn, gather into islands, atoms also pass straight between those and the solids, which can speed etching as well as growth, though a step's values are a lone adatom's. Other atoms first have to leave theirs.", "simulation": "Our own mean-field rate equations, with 15 sites a nm² and nothing fitted to measurements, ran from the clean face for up to 100 cycles. Residues can go on building up for thousands, so even a growth that isn't marked as still changing may later fall, or stop. By-products never return, one with a metal, Si or B but no C or H leaves no faster than its vapour pressure in that functional allows (where it isn't also a reactant, and the calculated solids and 100 Pa of O2 can make it up; RPBE's is often many powers of ten above the others', and can give false etching), and the face keeps its structure. In a cycle, residues stay on top and block the face, and a solid that their chemical potentials favour is only noted. The precursor was also run by itself, on the steps that all its cycles on this face share, and once more with its metal's carbides, nitrides, oxides and phosphides free to grow and one atomic layer of the film within reach. Any carbon of its own can also become graphite, with no barrier, in a third such run, and in no other. In those three its own O, and its N except on a nitride, are crowded as its other fragments are. No other solid has a surface of its own, so the model can miss the growth of an oxide that ends a real window. The cycles ended sooner only where they repeated exactly, or were very slow to integrate. Any others are marked as still changing if their deposit varied by over 5% plus 0.005 atoms a nm² in the last 30, unless they swing. A swing's mean can depend on the time steps. Bare foreign adatoms that are under 1e-20 a site name no solid, unless the face also holds islands of them, or bare carbon chains.", "crowding": "A fragment's binding weakens as in DFT's layers of it, or of one with the same two or more atoms other than H, and steeply beyond the densest, which a small cell can make too sharp for a large ligand. Any other, and NH3, is raised by the layer's spreading pressure times its van der Waals footprint, and if it's volatile by at most its binding. Any attraction in DFT's layers is left out, unless single atoms gather into islands. A gas with a calculated vapour pressure counts as volatile above 1e-4 Pa, a sharp switch that can itself start or stop the growth. Only this cycle's own layers lend their curves, so another cycle on this face may crowd the same fragment differently. A molecule that may lie on top of the layer takes almost no room, so one that evaporates slowly can pile up past a layer. A metal complex's saddle is raised as its reactants are, and any other by the mean of its two sides. There are no hydrogen bonds between unlike species, so NH3 and H2O are hindered too much. In 5678 of our rev-vdW-DF2 calculations of a fragment or a saddle in a layer of another, made after this rule was chosen, the mean rise was 0.52 eV, and 0.80 eV by this rule, whose mean error was 0.50 eV (77% of the rises' mean size). 40% of those layers were of O, CO, Cl or F, and 75% on pure metals. A full layer can jam, since a step's products need their whole size in it, which can give a false lack of growth. Growth can be very sensitive to those sizes: making one residue 7% smaller cut one cycle's a hundredfold, and giving fragments that differ only in H their own sizes, in place of one, moved some onsets by over 200 K, in several functionals alike. The model also assumes that H crowds only H, that bare metal atoms crowd only each other, that a co-reactant's own O, N, halogen, Si, B, Al or Zn species crowd only each other (but for O beside a halide or oxide precursor), and that all the rest crowd each other. In DFT's layers those groups do crowd each other. The assumption stands in for a real layer's defects and for reactions on top of it, so the groups' amounts can add up to more than a real face holds. One further run has a single group. Where a layer was calculated in two cells, and its lone fragment binds more strongly in the wider one than in the narrower, that gain is left out, as is any smaller repulsion."}, "checks_against_measurements": ["This model missed our pass mark against published processes (70% of each outcome right, and temperatures within 50 K, better than guessing their median and 75% in order). So did an earlier version, whose cases guided its changes. It ran at its own doses, on flat faces, and is fitted to no case, but wasn't built blind to any. Growth counted, self-limited or not, at any temperature that the paper tried, unless one foreign solid stayed favoured. The figures are rev-vdW-DF2's. Its new cases are too few for a pass. Of 6 processes that grew the metal, it grew it in 3, but all of those are just old cases with one more dose. In 6 that grew an oxide or a nitride, it grew no metal, but nothing else either. For 7 precursors, its temperatures of decomposition were a mean 219 K from the published ones (42% of the absolute temperature; +162 K with its sign), or 120 K (23%; +40 K) if their carbon can become graphite, against 85 K for guessing their median. Many of the published ones are only upper bounds, and one is disputed. On the old cases, which are no test of the changes, it grew the metal in 19 of the 24 that did (RPBE in 4, and rev-vdW-DF2 in 2 if every adsorbate crowds every other), and wrongly in 3 of the 11 that didn't. It was off by 78 K (16%; +58 K) in 18 lowest reported temperatures of growth, against 47 K for guessing, and by 267 K (50%; +255 K) in 8 of decomposition, or 126 K (24%; +37 K) with graphite, against 86 K. Most of the processes that grew the metal burn the ligands of Ru, Rh or Ir, and none confirms the model's growth from a chloride, or of a silicide or an aluminide.", "The model also missed our pass mark on published processes for Co, Cu, Ni, Pt, W and four nitrides, with no silicide or aluminide among them. They were listed beforehand, but the model was then changed after runs on closely related cycles, and a few weren't calculated. In rev-vdW-DF2 it grew the metal in 13 of 15 that did (7 if every adsorbate crowds every other, and 4 in RPBE), though two of those were only a Cu precursor's own decomposition. The count stayed at 13 until more of nitrogen's steps were added, which made it 14, but that came after these results had been seen, so the gain is no test. It grew the metal in just 2 of 12 more that had been set aside as poorer tests. It grew a conducting nitride in 2 of 10 that did, and only from 450 °C. Of 28 that gave an oxide, another nitride or nothing, it wrongly grew the conductor in 11 (4 with that crowding), and nothing in 14. With O₂ or O₃ as the only co-reactant, all 12 processes of Co, Cu, Ni and W really gave oxides, but it gave the metal in 7. It was off by a mean 122 K (23% of the absolute temperature; +89 K with its sign) in 11 lowest reported temperatures of growth, most of all on the nitrides, against 79 K for guessing their median. In 11 temperatures of decomposition, many only bounds and none on Cu or Ni, it was off by 264 K (51%; +264 K), or 135 K (26%; +84 K) with graphite, against 66 K.", "Against the tabulated enthalpies of 26 whole reactions of 12 precursors (halides, carbonyls and RuO₄), for each molecule of precursor, the mean absolute error was 1.57 eV (47% of the mean size) in rev-vdW-DF2, 1.59 (47%) in r²SCAN+rVV10, 1.94 (57%) in optB88-vdW and 1.76 (52%) in RPBE. Every one was too far uphill in every method, so the methods' spread doesn't show this error. VASP repeated three of them in all but RPBE, and was a further 0.05 to 0.36 eV uphill (2% to 13% of the error). In rev-vdW-DF2, 93 differences between them of over 0.3 eV (5.1 on average) were 15% off, and 95% had the right sign. So rev-vdW-DF2 missed our pass mark (0.5 eV and 15%). For 3 that burn two precursors' ligands, the mean absolute error was 5.53 eV (8.9% of the mean size) in rev-vdW-DF2, 4.46 (7.1%) in r²SCAN+rVV10, 5.67 (9.1%) in optB88-vdW and 4.88 (7.8%) in RPBE. So rev-vdW-DF2 missed our pass mark (the same).", "Against 15 barriers of small molecules on Ru, Rh, Ir and NiAl, derived from measurements (three are those of functionals that match molecular beams, one of them RPBE), the mean absolute error was 0.41 eV (46% of the mean size) in rev-vdW-DF2, 0.50 (55%) in r²SCAN+rVV10, 0.35 (39%) in optB88-vdW and 0.16 (18%) in RPBE. On average rev-vdW-DF2 put the 7 from the gas 0.56 eV (77%) too low, the 5 splittings on the surface 0.29 eV (31%) too low and the 3 recombinations 0.28 eV (22%) too high. In rev-vdW-DF2, 29 differences between them of over 0.2 eV (0.87 on average) were 58% off, and 86% had the right sign. So rev-vdW-DF2 missed our pass mark (0.2 eV and 25%, with differences under 50% off and 85% right in sign). RPBE met it. Trends between faces are barely tested. No measured case had a halogen, a precursor or a large ligand, or was on Mo or a silicide.", "Against 9 binding energies of H, O and small molecules on Ru, Rh and Ir, derived from measurements, the mean absolute error was 0.33 eV (29% of the mean size) in rev-vdW-DF2, 0.49 (43%) in r²SCAN+rVV10, 0.33 (29%) in optB88-vdW and 0.29 (25%) in RPBE. In rev-vdW-DF2, all of them were too strong. RPBE's error is mostly that of NH₃ and two alkanes, which it binds too weakly or not at all. So rev-vdW-DF2 missed our pass mark (0.2 eV and 25%, with differences under 50% off and 85% right in sign). Trends between faces are barely tested. No measured case had a halogen, a precursor or a large ligand, or was on Mo or a compound."], "this_network": {"fragments": 121, "steps": {"with a saddle": 185, "with no saddle on their lowest proposed path": 1, "with an estimated top": 4, "dropped, since a fragment of theirs falls apart by itself": 1}, "layers": 14}, "how_steps_are_given": "All are for the bare face, and count from reactants that lie apart, so crowding changes them. A rate is the constant times each reactant's coverage, and a landing's is for one site at its dose's pressure. The lists of fastest steps rank only scissions, chosen transfers and desorption, and not additions or most other reverse steps, which may be faster.", "cycle": {"simulation": "rev-vdW-DF2's at 350 °C", "outcome": "self-limited growth", "its last cycle's balance for each Cu atom, to two figures, without traces but with side reactions, which an endless supply of gas can make huge": "1.2 Cu(hfac)(vtms)(g) + 3.3 H2(g) + 3.2 O2(g) → Cu(s) + 0.17 Cu(hfac)2(g) + 0.05 Hhfac(g) + 1.2 vtms(g) + 0.079 CF2O(g) + 3 CO2(g) + 0.076 C2H2(g) + 0.62 CO(g) + 1.3 H2O(g) + 4.5 HF(g)", "route": "One closed route along that cycle's net flows, for one unit of Cu. Others run beside it, so its net reaction needn't be the balance.", "net": {"reaction": "Cu(hfac)(vtms)(g) + 5/2 H2(g) + 4 O2(g) → Cu(s) + vtms(g) + 5 CO2(g) + 6 HF(g)", "electronic energy, and free energy at 200, 300 and 400 °C with each gas at 1 bar, in eV": {"rev-vdW-DF2": [-19.27, -22.37, -23.07, -23.77], "r²SCAN+rVV10": [-18.81, -21.91, -22.61, -23.31], "optB88-vdW": [-19.19, -22.3, -22.99, -23.69], "RPBE": [-20.24, -23.34, -24.04, -24.73]}, "by_other_methods": {"about": "Enthalpy at 298 K, partly from measurement. The gases and the solid's free atoms are in each method, in Gaussians, with rev-vdW-DF2's vibrations. It has no spin–orbit coupling, whose lowering of a heavy atom would put deposition further downhill. No rate or simulation uses it. Against the tabulated enthalpies of 12 reductions of gaseous halides and oxides by H₂, the mean absolute error was 0.46 eV (20% of the mean size) in ωB97M-V, 0.55 (23%) in ωB97M(2) and 0.35 (15%) in CCSD(T). So ωB97M-V missed our pass mark (0.5 eV and 15%). On the 26 reactions by which the slabs' methods were checked, the mean absolute error was 0.72 eV (21% of the mean size) in ωB97M-V, 0.85 (25%) in ωB97M(2) and 0.32 (9.4%) in CCSD(T). On the 3 that burn ligands, the mean absolute error was 1.68 eV (2.7% of the mean size) in ωB97M-V, 1.68 (2.7%) in ωB97M(2) and 0.32 (2.1%) in CCSD(T) (on the 1 that gave a value). No scored case had Rh or Ir.", "enthalpy_at_25_°C_eV": {"CCSD(T)": -20.32, "ωB97M-V": -19.96, "ωB97M(2)": -20.01}}}, "doses": [{"dose": "Cu(hfac)(vtms)", "sum": "Cu(hfac)(vtms)(g) → Cu(s) + CF3C(O)CC(CF3)O* + vtms(g) + 1/2 H2(g)", "steps": [{"step": "Cu(hfac)(vtms)(g) → Cu(hfac)(vtms)*", "rev-vdW-DF2": [-1.21, 0.0, 3.6, 3.6, 3.5], "r²SCAN+rVV10": [-1.69, 0.0, 3.6, 3.6, 3.5], "optB88-vdW": [-1.57, 0.0, 3.6, 3.6, 3.5], "RPBE": [0.81, 0.81, -10.1, -8.4, -7.2]}, {"step": "Cu(hfac)(vtms)* → Cu(vtms)* + hfac*", "rev-vdW-DF2": [0.3, 0.3, 10.7, 11.3, 11.7], "r²SCAN+rVV10": [0.18, 0.18, 11.9, 12.1, 12.2], "optB88-vdW": [0.41, 0.41, 9.4, 10.3, 10.9], "RPBE": [0.07, 0.07, 12.7, 12.7, 12.8], "bonds_at_the_saddle": "Cu–O 2.42 Å", "log10_prefactor": 13.9}, {"step": "hfac* → CF3C(O)CC(CF3)O* + H*", "rev-vdW-DF2": [0.37, 1.15, 1.7, 3.6, 4.9], "r²SCAN+rVV10": [0.22, 1.15, 1.8, 3.6, 4.9], "optB88-vdW": [0.46, 1.26, 0.6, 2.6, 4.1], "RPBE": [0.62, 1.3, 0.2, 2.3, 3.8], "bonds_at_the_saddle": "C–H 1.70 Å", "log10_prefactor": 13.7}, {"step": "Cu(vtms)* → Cu* + vtms*", "note": "Its top is the highest of several saddles.", "rev-vdW-DF2": [0.73, 0.81, 4.4, 5.9, 7.0], "r²SCAN+rVV10": [0.72, 0.84, 4.2, 5.7, 6.8], "optB88-vdW": [0.73, 0.79, 4.7, 6.2, 7.2], "RPBE": [1.13, 1.13, 0.9, 3.1, 4.6], "bonds_at_the_saddle": "Cu–C 3.09 Å", "log10_prefactor": 13.1}, {"step": "vtms* → vtms(g)", "rev-vdW-DF2": [0.59, 0.59, 11.5, 12.5, 13.1], "r²SCAN+rVV10": [0.9, 0.9, 8.2, 9.7, 10.8], "optB88-vdW": [0.66, 0.66, 10.7, 11.8, 12.6], "RPBE": [-0.61, 0.0, 13.0, 13.1, 13.1], "log10_prefactor": 17.7}, {"step": "2 H* → H2*", "times": "1/2", "rev-vdW-DF2": [0.37, 0.91, 4.5, 6.2, 7.4], "r²SCAN+rVV10": [0.67, 1.01, 3.6, 5.4, 6.7], "optB88-vdW": [0.27, 0.94, 4.3, 6.0, 7.2], "RPBE": [0.19, 0.94, 4.3, 6.0, 7.2], "bonds_at_the_saddle": "H–H 1.00 Å", "log10_prefactor": 14.2}, {"step": "H2* → H2(g)", "times": "1/2", "rev-vdW-DF2": [0.04, 0.04, 11.2, 11.1, 11.0], "r²SCAN+rVV10": [0.05, 0.05, 11.1, 11.1, 11.0], "optB88-vdW": [0.05, 0.05, 11.1, 11.0, 11.0], "RPBE": [-0.02, 0.0, 11.9, 11.6, 11.5], "log10_prefactor": 11.4}, {"step": "Cu* → Cu(s)", "reaction_energy_eV": {"rev-vdW-DF2": -0.81, "r²SCAN+rVV10": -0.97, "optB88-vdW": -0.76, "RPBE": -0.7}}]}, {"dose": "O2", "sum": "CF3C(O)CC(CF3)O* + 4 O2(g) → 5 CO2(g) + 6 F*", "steps": [{"step": "CF3C(O)CC(CF3)O* → CF2C(O)CC(CF3)O* + F*", "rev-vdW-DF2": [0.59, 0.94, 3.6, 5.3, 6.5], "r²SCAN+rVV10": [0.36, 0.93, 3.6, 5.3, 6.5], "optB88-vdW": [0.58, 0.91, 3.9, 5.5, 6.7], "RPBE": [0.94, 1.16, 1.2, 3.3, 4.8], "bonds_at_the_saddle": "C–F 1.98 Å", "log10_prefactor": 13.5}, {"step": "O2(g) → O2*", "times": "4", "rev-vdW-DF2": [-0.99, 0.0, 5.2, 5.1, 5.1], "r²SCAN+rVV10": [-1.16, 0.0, 5.2, 5.1, 5.1], "optB88-vdW": [-1.06, 0.0, 5.2, 5.1, 5.1], "RPBE": [-0.18, 0.0, 3.2, 3.0, 2.9]}, {"step": "O2* → 2 O*", "times": "4", "rev-vdW-DF2": [-2.51, 0.09, 12.3, 12.4, 12.5], "r²SCAN+rVV10": [-2.81, 0.12, 12.0, 12.2, 12.4], "optB88-vdW": [-2.51, 0.08, 12.4, 12.6, 12.6], "RPBE": [-2.35, 0.13, 11.9, 12.1, 12.3], "bonds_at_the_saddle": "O–O 1.74 Å", "log10_prefactor": 13.3}, {"step": "CF2C(O)CC(CF3)O* + O* → CF3C(O)CC(O)CF2O*", "rev-vdW-DF2": [-1.18, 0.25, 9.9, 10.4, 10.7], "r²SCAN+rVV10": [-1.17, 0.42, 8.1, 8.9, 9.4], "optB88-vdW": [-1.2, 0.21, 10.3, 10.7, 11.0], "RPBE": [-1.24, 0.18, 10.6, 11.0, 11.3], "bonds_at_the_saddle": "C–O 2.35 Å", "log10_prefactor": 12.6}, {"step": "CF3C(O)CC(O)CF2O* → CF3C(O)CC(O)CFO* + F*", "rev-vdW-DF2": [-0.41, 0.25, 10.3, 10.7, 11.0], "r²SCAN+rVV10": [-0.44, 0.23, 10.5, 10.9, 11.2], "optB88-vdW": [-0.45, 0.24, 10.4, 10.8, 11.1], "RPBE": [-0.57, 0.4, 8.7, 9.4, 9.9], "bonds_at_the_saddle": "C–F 1.66 Å", "log10_prefactor": 12.9}, {"step": "CF3C(O)CC(O)CFO* + O* → CF3C(O)CC(O)CF(O)O*", "rev-vdW-DF2": [0.27, 0.63, 5.7, 6.8, 7.6], "r²SCAN+rVV10": [0.13, 0.69, 5.0, 6.3, 7.1], "optB88-vdW": [0.31, 0.63, 5.7, 6.8, 7.6], "RPBE": [0.66, 0.75, 4.4, 5.7, 6.7], "bonds_at_the_saddle": "C–O 1.79 Å", "log10_prefactor": 12.3}, {"step": "CF3C(O)CC(O)CF(O)O* → CF3C(O)CCO* + OCFO*", "rev-vdW-DF2": [-1.28, 0.5, 8.4, 9.3, 9.9], "r²SCAN+rVV10": [-1.02, 0.68, 6.4, 7.7, 8.5], "optB88-vdW": [-1.33, 0.48, 8.6, 9.5, 10.1], "RPBE": [-2.13, 0.33, 10.2, 10.8, 11.2], "bonds_at_the_saddle": "C–C 1.93 Å", "log10_prefactor": 13.6}, {"step": "CF3C(O)CCO* + O* → CF3C(O)CC(O)O*", "rev-vdW-DF2": [-0.22, 0.32, 8.9, 9.4, 9.8], "r²SCAN+rVV10": [-0.28, 0.38, 8.2, 8.9, 9.4], "optB88-vdW": [-0.17, 0.34, 8.7, 9.3, 9.7], "RPBE": [0.05, 0.45, 7.5, 8.3, 8.9], "bonds_at_the_saddle": "C–O 2.00 Å", "log10_prefactor": 12.3}, {"step": "CF3C(O)CC(O)O* → CF2C(O)CC(O)O* + F*", "rev-vdW-DF2": [0.66, 0.84, 4.4, 6.0, 7.0], "r²SCAN+rVV10": [0.55, 0.81, 4.7, 6.2, 7.2], "optB88-vdW": [0.64, 0.81, 4.8, 6.3, 7.3], "RPBE": [0.8, 1.04, 2.3, 4.2, 5.5], "bonds_at_the_saddle": "C–F 2.01 Å", "log10_prefactor": 13.4}, {"step": "CF2C(O)CC(O)O* + O* → OC(O)CC(O)CF2O*", "rev-vdW-DF2": [-1.15, 0.19, 10.3, 10.7, 10.9], "r²SCAN+rVV10": [-1.24, 0.23, 9.9, 10.3, 10.6], "optB88-vdW": [-1.13, 0.16, 10.6, 10.9, 11.1], "RPBE": [-0.99, 0.3, 9.1, 9.7, 10.1], "bonds_at_the_saddle": "C–O 2.36 Å", "log10_prefactor": 12.3}, {"step": "OC(O)CC(O)CF2O* → OC(O)CC(O)CFO* + F*", "rev-vdW-DF2": [-0.55, 0.12, 11.5, 11.7, 11.8], "r²SCAN+rVV10": [-0.43, 0.14, 11.2, 11.5, 11.7], "optB88-vdW": [-0.63, 0.09, 11.7, 11.9, 12.0], "RPBE": [-1.02, 0.16, 11.0, 11.3, 11.5], "bonds_at_the_saddle": "C–F 1.60 Å", "log10_prefactor": 12.7}, {"step": "OC(O)CC(O)CFO* → OC(O)CC(O)CO* + F*", "rev-vdW-DF2": [0.56, 1.4, 3.5, 5.1], "r²SCAN+rVV10": [0.39, 1.26, 1.0, 3.2, 4.8], "optB88-vdW": [0.53, 1.19, 1.7, 3.8, 5.3], "RPBE": [0.75, 1.4, -0.5, 2.0, 3.8], "bonds_at_the_saddle": "C–F 1.68 Å", "log10_prefactor": 14.3}, {"step": "OC(O)CC(O)CO* + O* → OC(O)C(O)CC(O)O*", "rev-vdW-DF2": [-0.91, 0.42, 7.7, 8.5, 9.1], "r²SCAN+rVV10": [-1.04, 0.36, 8.3, 9.0, 9.5], "optB88-vdW": [-0.87, 0.4, 8.0, 8.7, 9.2], "RPBE": [-0.66, 0.72, 4.5, 5.9, 6.8], "bonds_at_the_saddle": "C–O 2.28 Å", "log10_prefactor": 12.2}, {"step": "OC(O)C(O)CC(O)O* → CC(O)C(O)O* + CO2*", "rev-vdW-DF2": [0.2, 0.71, 6.2, 7.5, 8.5], "r²SCAN+rVV10": [0.5, 0.86, 4.6, 6.2, 7.3], "optB88-vdW": [0.16, 0.69, 6.4, 7.7, 8.6], "RPBE": [-0.57, 0.5, 8.5, 9.4, 10.0], "bonds_at_the_saddle": "C–C 2.07 Å", "log10_prefactor": 13.8}, {"step": "CC(O)C(O)O* → CCO* + CO2*", "rev-vdW-DF2": [-1.55, 0.09, 12.7, 12.8, 13.0], "r²SCAN+rVV10": [-1.41, 0.11, 12.4, 12.6, 12.8], "optB88-vdW": [-1.6, 0.09, 12.7, 12.8, 12.9], "RPBE": [-2.22, 0.06, 13.0, 13.1, 13.1], "bonds_at_the_saddle": "C–C 1.80 Å", "log10_prefactor": 13.6}, {"step": "OCFO* → CO2* + F*", "rev-vdW-DF2": [-0.13, 0.54, 8.1, 9.1, 9.8], "r²SCAN+rVV10": [-0.1, 0.59, 7.6, 8.7, 9.5], "optB88-vdW": [-0.19, 0.51, 8.5, 9.4, 10.1], "RPBE": [-0.41, 0.51, 8.5, 9.4, 10.0], "bonds_at_the_saddle": "C–F 1.62 Å", "log10_prefactor": 13.9}, {"step": "CCO* + O* → CC(O)O*", "rev-vdW-DF2": [0.86, 1.18, 0.2, 2.4, 3.9], "r²SCAN+rVV10": [1.08, 1.3, -1.1, 1.3, 3.0], "optB88-vdW": [0.9, 1.21, -0.1, 2.1, 3.6], "RPBE": [0.78, 1.28, -0.9, 1.5, 3.1], "bonds_at_the_saddle": "C–O 1.79 Å", "log10_prefactor": 12.8}, {"step": "CC(O)O* → CO2* + C*", "rev-vdW-DF2": [0.43, 0.76, 5.6, 7.0, 8.0], "r²SCAN+rVV10": [0.47, 0.78, 5.4, 6.9, 7.9], "optB88-vdW": [0.41, 0.75, 5.7, 7.1, 8.1], "RPBE": [0.1, 0.69, 6.3, 7.6, 8.5], "bonds_at_the_saddle": "C–C 2.13 Å", "log10_prefactor": 13.7}, {"step": "C* + O* → CO*", "rev-vdW-DF2": [-2.74, 0.99, 3.0, 4.8, 6.1], "r²SCAN+rVV10": [-2.49, 1.15, 1.2, 3.3, 4.8], "optB88-vdW": [-2.74, 0.99, 3.0, 4.8, 6.1], "RPBE": [-3.07, 0.97, 3.2, 5.0, 6.2], "bonds_at_the_saddle": "C–O 2.02 Å", "log10_prefactor": 13.5}, {"step": "CO* + O* → CO2*", "rev-vdW-DF2": [-0.66, 0.68, 6.0, 7.2, 8.1], "r²SCAN+rVV10": [-0.32, 0.81, 4.6, 6.1, 7.1], "optB88-vdW": [-0.69, 0.65, 6.3, 7.5, 8.3], "RPBE": [-1.24, 0.62, 6.6, 7.7, 8.6], "bonds_at_the_saddle": "C–O 1.73 Å", "log10_prefactor": 13.2}, {"step": "CO2* → CO2(g)", "times": "5", "rev-vdW-DF2": [0.14, 0.14, 12.6, 12.7, 12.8], "r²SCAN+rVV10": [0.21, 0.21, 11.9, 12.1, 12.2], "optB88-vdW": [0.19, 0.19, 12.1, 12.3, 12.4], "RPBE": [-0.08, 0.0, 13.0, 13.1, 13.1], "log10_prefactor": 14.0}]}, {"dose": "H2", "sum": "3 H2(g) + 6 F* → 6 HF(g)", "steps": [{"step": "H2(g) → H2*", "times": "3", "rev-vdW-DF2": [-0.04, 0.0, 5.8, 5.7, 5.7], "r²SCAN+rVV10": [-0.05, 0.0, 5.8, 5.7, 5.7], "optB88-vdW": [-0.05, 0.0, 5.8, 5.7, 5.7], "RPBE": [0.02, 0.02, 5.8, 5.7, 5.7]}, {"step": "H2* → 2 H*", "times": "3", "rev-vdW-DF2": [-0.37, 0.55, 4.8, 5.6, 6.2], "r²SCAN+rVV10": [-0.67, 0.33, 7.1, 7.5, 7.7], "optB88-vdW": [-0.27, 0.67, 3.5, 4.6, 5.3], "RPBE": [-0.19, 0.75, 2.7, 3.9, 4.7], "bonds_at_the_saddle": "H–H 1.00 Å", "log10_prefactor": 10.4}, {"step": "F* + H* → HF*", "times": "6", "rev-vdW-DF2": [0.23, 1.08, 2.9, 4.8, 6.2], "r²SCAN+rVV10": [0.61, 1.38, -0.3, 2.2, 4.0], "optB88-vdW": [0.25, 1.1, 2.7, 4.7, 6.1], "RPBE": [-0.12, 0.96, 4.2, 5.9, 7.2], "bonds_at_the_saddle": "F–H 1.49 Å", "log10_prefactor": 14.4}, {"step": "HF* → HF(g)", "times": "6", "rev-vdW-DF2": [0.15, 0.15, 11.9, 12.1, 12.2], "r²SCAN+rVV10": [0.2, 0.2, 11.4, 11.6, 11.8], "optB88-vdW": [0.17, 0.17, 11.7, 11.9, 12.0], "RPBE": [0.02, 0.02, 13.0, 13.1, 13.1], "log10_prefactor": 13.4}]}]}, "competing_reactions": {"fastest_steps_of_each_reactant_and_ligand": {"Cu(hfac)(vtms)*": [{"step": "Cu(hfac)(vtms)* → Cu(vtms)* + hfac*", "values": "as above"}, {"step": "Cu(hfac)(vtms)* → Cu(hfac)(vtms)(g)", "rev-vdW-DF2": [1.21, 1.21, 5.1, 7.3, 8.7], "r²SCAN+rVV10": [1.69, 1.69, 0.1, 3.1, 5.2], "optB88-vdW": [1.57, 1.57, 1.3, 4.1, 6.0], "RPBE": [-0.81, 0.0, 13.0, 13.1, 13.1], "log10_prefactor": 17.9}, {"step": "Cu(hfac)(vtms)* + H* → Cu(vtms)* + Hhfac*", "note": "Its top is the highest of several saddles.", "rev-vdW-DF2": [0.4, 0.88, 4.7, 6.2, 7.3], "r²SCAN+rVV10": [0.72, 1.07, 2.7, 4.6, 5.9], "optB88-vdW": [0.51, 0.93, 4.1, 5.7, 6.9], "RPBE": [-0.31, 0.8, 5.5, 6.9, 7.9], "bonds_at_the_saddle": "Cu–O 2.01 Å, O–H 1.31 Å", "log10_prefactor": 14.0}], "O2*": [{"step": "O2* → 2 O*", "values": "as above"}, {"step": "O2* → O2(g)", "rev-vdW-DF2": [0.99, 0.99, 6.3, 8.0, 9.2], "r²SCAN+rVV10": [1.16, 1.16, 4.5, 6.6, 8.0], "optB88-vdW": [1.06, 1.06, 5.6, 7.4, 8.7], "RPBE": [0.18, 0.18, 13.0, 13.1, 13.1], "log10_prefactor": 16.8}], "H2*": [{"step": "H2* → H2(g)", "values": "as above"}, {"step": "H2* → 2 H*", "values": "as above"}], "vtms*": [{"step": "vtms* → vtms(g)", "values": "as above"}, {"step": "vtms* → Si(CH3)3* + CH2CH*", "rev-vdW-DF2": [0.44, 0.88, 2.6, 4.2, 5.4], "r²SCAN+rVV10": [0.26, 0.8, 3.5, 5.0, 6.0], "optB88-vdW": [0.54, 0.97, 1.7, 3.5, 4.7], "RPBE": [0.67, 1.17, -0.5, 1.6, 3.2], "bonds_at_the_saddle": "C–Si 2.49 Å", "log10_prefactor": 12.0}, {"step": "vtms* → Si(CH3)2(CHCH2)* + CH3*", "rev-vdW-DF2": [0.35, 1.42, -2.9, -0.3, 1.5], "r²SCAN+rVV10": [0.13, 1.32, -1.9, 0.6, 2.3], "optB88-vdW": [0.47, 1.54, -4.2, -1.4, 0.6], "RPBE": [0.72, 1.84, -7.4, -4.0, -1.7], "bonds_at_the_saddle": "Si–C 2.25 Å", "log10_prefactor": 12.2}], "hfac*": [{"step": "hfac* + O* → CF3C(O)CC(CF3)O* + OH*", "rev-vdW-DF2": [-0.19, 0.71, 6.3, 7.3, 8.1], "r²SCAN+rVV10": [-0.28, 0.77, 5.6, 6.7, 7.6], "optB88-vdW": [-0.12, 0.77, 5.6, 6.8, 7.6], "RPBE": [0.05, 0.87, 4.5, 5.9, 6.8], "bonds_at_the_saddle": "C–H 1.35 Å, H–O 1.30 Å", "log10_prefactor": 13.5}, {"step": "hfac* → CF2C(O)CHC(CF3)O* + F*", "rev-vdW-DF2": [0.14, 0.92, 3.3, 4.9, 6.0], "r²SCAN+rVV10": [-0.16, 0.85, 4.0, 5.5, 6.5], "optB88-vdW": [0.12, 0.87, 3.8, 5.3, 6.4], "RPBE": [0.69, 1.33, -1.2, 1.2, 2.9], "bonds_at_the_saddle": "C–F 1.93 Å", "log10_prefactor": 13.0}, {"step": "hfac* → CF3C(O)CC(CF3)O* + H*", "values": "as above"}]}, "the_precursor_alone": {"gases_given_off_less_taken_up_per_nm2": {"Cu(hfac)(vtms)(g)": -3.3, "vtms(g)": 3.3, "HF(g)": 2.0, "Cu(hfac)2(g)": 0.3, "C2H2(g)": 0.24, "Hhfac(g)": 0.067, "H2(g)": 0.0099}, "left_on_each_nm2": {"CF3C(O)CC(CF3)O*": 2.1, "F*": 1.2, "CCO*": 1.1}, "one_of_its_routes": "Cu(hfac)(vtms)(g) → 1/2 Cu(s) + 1/2 Cu(hfac)2(g) + vtms(g)", "steps": [{"step": "Cu(hfac)(vtms)(g) → Cu(hfac)(vtms)*", "values": "as above"}, {"step": "Cu(hfac)(vtms)* → Cu(vtms)* + hfac*", "values": "as above"}, {"step": "Cu(vtms)* → Cu* + vtms*", "values": "as above"}, {"step": "Cu* + hfac* → Cu(hfac)*", "times": "1/2", "rev-vdW-DF2": [-0.62, 0.06, 11.7, 11.8, 11.9], "r²SCAN+rVV10": [-0.56, 0.12, 11.2, 11.4, 11.5], "optB88-vdW": [-0.59, 0.04, 12.0, 12.1, 12.1], "RPBE": [-1.07, 0.0, 12.4, 12.4, 12.4], "bonds_at_the_saddle": "Cu–O 3.89 Å", "log10_prefactor": 12.4}, {"step": "Cu(hfac)* + hfac* → Cu(hfac)2*", "times": "1/2", "rev-vdW-DF2": [-0.04, 0.06, 11.8, 11.9, 12.0], "r²SCAN+rVV10": [0.01, 0.12, 11.1, 11.3, 11.5], "optB88-vdW": [-0.16, 0.0, 13.0, 12.9, 12.8], "RPBE": [0.17, 0.21, 10.1, 10.5, 10.8], "bonds_at_the_saddle": "Cu–O 2.46 Å", "log10_prefactor": 12.4}, {"step": "Cu(hfac)2* → Cu(hfac)2(g)", "times": "1/2", "rev-vdW-DF2": [1.65, 1.65, 0.3, 3.3, 5.3], "r²SCAN+rVV10": [2.08, 2.08, -4.2, -0.5, 2.1], "optB88-vdW": [2.04, 2.04, -3.8, -0.1, 2.4], "RPBE": [-0.42, 0.0, 13.0, 13.1, 13.1], "log10_prefactor": 17.8}, {"step": "vtms* → vtms(g)", "values": "as above"}, {"step": "Cu* → Cu(s)", "times": "1/2", "values": "as above"}]}, "by_thermodynamics": {"Cu(hfac)(vtms)": {"reaction": "Cu(hfac)(vtms)(g) → SiO2(s) + Cu(s) + 33/4 C(s) + 7/4 CH4(g) + 6 HF(g)", "electronic energy, and free energy at 200, 300 and 400 °C with each gas at 1 bar, in eV": {"rev-vdW-DF2": [-8.85, -13.02, -13.82, -14.61], "r²SCAN+rVV10": [-8.83, -13.0, -13.8, -14.59], "optB88-vdW": [-8.92, -13.08, -13.89, -14.68], "RPBE": [-7.66, -11.83, -12.64, -13.43]}}, "O2": {"reaction": "4 Cu(s) + O2(g) → 2 Cu2O(s)", "electronic energy, and free energy at 200, 300 and 400 °C with each gas at 1 bar, in eV": {"rev-vdW-DF2": [-2.82, -2.08, -1.93, -1.79], "r²SCAN+rVV10": [-2.95, -2.21, -2.06, -1.92], "optB88-vdW": [-3.21, -2.47, -2.33, -2.18], "RPBE": [-1.99, -1.24, -1.1, -0.95]}}, "H2": "none"}, "decomposition_in_the_gas": {"method": "Single points in Gaussian bases in our DFT code, on PBE0-D3(BJ) structures, for the single steps that a search with the learned potential OrbMol-v2 found likeliest. Saddles have transition-state theory's rates, and bonds that break without one a ceiling, from rejoining at every collision. Surfaces, chains and routes of several steps aren't counted, and can be far faster. Against 5 measured rates of silanes' and aluminium alkyls' eliminations at high pressure, the rates were off by a mean factor of 18.1 in ωB97M-V, 19.8 in PBE0-D3(BJ) and 86.0 in r²SCAN-D4. So ωB97M-V missed our pass mark (tenfold, with differences under 50% off and 85% right in sign). No transition metal's rate was checked, nor the slowing at low pressure. These rates aren't in the simulation.", "Cu(hfac)(vtms)": {"fastest_at_400_°C": "Cu(hfac)(vtms) → Cu(hfac) + vtms", "log10 of a ceiling on the calculated channels' forward rate per second at 200, 300 and 400 °C": {"ωB97M-V": [1.1, 4.4, 6.4], "PBE0-D3(BJ)": [-0.4, 3.1, 5.6], "r²SCAN-D4": [-4.1, 0.1, 3.0], "ωB97M(2)": [-2.0, 1.8, 4.5], "CCSD(T)": [-1.2, 2.4, 5.0]}}, "O2": {"fastest_at_400_°C": "O2 → 2 O", "log10 of a ceiling on the calculated channels' forward rate per second at 200, 300 and 400 °C": {"ωB97M-V": [-48.3, -38.7, -32.0], "PBE0-D3(BJ)": [-49.1, -39.4, -32.5], "r²SCAN-D4": [-51.4, -41.2, -34.1], "ωB97M(2)": [-47.9, -38.4, -31.7], "CCSD(T)": [-45.8, -36.6, -30.2]}}, "H2": {"fastest_at_400_°C": "H2 → 2 H", "log10 of a ceiling on the calculated channels' forward rate per second at 200, 300 and 400 °C": {"ωB97M-V": [-39.8, -31.6, -25.8], "PBE0-D3(BJ)": [-38.0, -30.1, -24.5], "r²SCAN-D4": [-39.4, -31.3, -25.6], "ωB97M(2)": [-39.8, -31.6, -25.8], "CCSD(T)": [-40.2, -31.9, -26.1]}}}}, "simulated_growth": {"RPBE": {"at_400_°C_where_the_cycles_give_no_growth": {"left_on_each_nm2": {}}}}, "one_simulated_cycle": {"about": "Only the largest amounts are given.", "doses": [{"dose": "Cu(hfac)(vtms)", "gases_given_off_less_taken_up": {"Cu(hfac)(vtms)(g)": -3.8, "vtms(g)": 3.8, "HF(g)": 1.8, "Cu(hfac)2(g)": 0.56, "C2H2(g)": 0.24, "Hhfac(g)": 0.16, "H2(g)": 0.017}, "left_after_its_purge": {"CF3C(O)CC(CF3)O*": 2.0, "F*": 1.2, "CCO*": 1.1}}, {"dose": "O2", "gases_given_off_less_taken_up": {"O2(g)": -11, "CO2(g)": 7.3, "CO(g)": 1.6, "CF2O(g)": 0.24}, "left_after_its_purge": {"F*": 9.2, "O*": 8.6, "CF3C(O)CC(CF3)O*": 0.63}}, {"dose": "H2", "gases_given_off_less_taken_up": {"HF(g)": 13, "H2(g)": -11, "H2O(g)": 4.3, "CO2(g)": 2.5, "CO(g)": 0.4, "CH2CO(g)": 0.059, "CH4(g)": 0.022}, "left_after_its_purge": {"CCO*": 0.067}}]}}